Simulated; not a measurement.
{"formula": "Fr3CoF6", "space_group": "P-1", "property": "band gap", "method": {"name": "HSE06, without phonons or spin–orbit coupling, but for the values that name the coupling", "program": "dft", "known_error": "In our tests on 44 magnetic insulators of 3d metals, HSE06 missed the measured gap, mostly an edge of absorption, by 0.7 eV on average, and was usually too wide."}, "notes": ["Whether the gap is direct is judged in the zone of the magnetic cell, which is twice as large as the crystal's primitive cell and folds its bands.", "Excitations within a partly filled d shell can absorb light far below this gap.", "That is with the moments along c, and is only an estimate, since a magnet's band edges may be other states in the two methods.", "The remaining notes are on the crystal's structure and ground state.", "Nearly all the compounds of Fr from which the hull is built are copies of like elements' compounds, so a missing competing phase is likelier than usual.", "r²SCAN+U can choose the wrong magnetic order, or give one to a crystal that really has none.", "With a U, an order of the d orbitals can distort a crystal far more than it really does."], "values": {"band_gap_eV": 4.22, "gap_type": "indirect, but nearly direct", "least_direct_gap_eV": 4.23, "band_gap_with_spin_orbit_eV": 4.16, "sizes_of_the_largest_moments_within_atomic_spheres_μB": {"Co": 3.21, "F": 0.12}}, "structure": {"cell": {"a": 6.639, "b": 6.677, "c": 6.858, "alpha": 61.02, "beta": 61.83, "gamma": 60.44}, "sites": [["Fr", "1a", 0, 0, 0], ["Fr", "2i", 0.2507, 0.2437, 0.2629], ["Co", "1h", 0.5, 0.5, 0.5], ["F", "2i", 0.2662, 0.3346, 0.6616], ["F", "2i", 0.2784, 0.7413, 0.6607], ["F", "2i", 0.3649, 0.7016, 0.2484]], "relaxed_in": "r²SCAN+U (U = 2.3 eV on Co)", "starting_structure": "a guess, made by putting other elements into another crystal's structure, with its cell estimated from like compounds, by learned potentials and a fit to DFT's volumes"}, "ground_state": {"method": "r²SCAN+U", "program": "dft", "energy_above_hull_meV_per_atom": 0, "band_gap_eV": 2.6, "band_gap_with_spin_orbit_eV": 2.55, "magnetic_order": "antiferromagnetic"}, "notes_on_the_results": {"notes": ["The gap with spin–orbit coupling is HSE06's, less the 0.06 eV that the coupling takes from the gap in r²SCAN+U on this structure.", "The remaining notes are on the crystal's structure and ground state.", "The crystal's relaxation began in space group Fm-3m with 10 atoms in the primitive cell, and didn't keep that symmetry."]}, "run_times": {"this_property": ["HSE06 single point with band energies (20 atoms, 12 k-points, bands at 2 k-points, spin-polarised): 96 s on 32 vCPUs (Intel Xeon)."]}}